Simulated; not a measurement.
{"formula": "Sr2ThS4", "space_group": "Pbam", "property": "relaxed structure and formation energy", "method": {"name": "r²SCAN+rVV10", "program": "our DFT code"}, "notes": ["A learned potential took the relaxation's first steps, and DFT finished it. No distortion of lower symmetry was looked for, except any that an order of spins or orbitals brings, so the crystal may be unstable against one.", "The values with spin–orbit coupling rest on a further run, with no atom moved. All the others leave it out. In our tests on ThN and ThTe, the coupling raised the formation energy by 0.01 eV per atom in our DFT code, but by 0.06 and 0.03 in VASP.", "The hull is built from a list of measured and predicted phases of these elements, in the same method. Most of those were relaxed by a learned potential and then loosely by DFT, which in a few left the potential's cell as it was.", "In our tests the cohesive energies of Th to Cm missed by up to 1 eV per atom.", "A label such as S1 counts that element's sites, in the structure's order.", "The formation energy is relative to fcc Sr (ferromagnetic in r²SCAN+rVV10, unlike the real metal; the moments lower that metal by about 8 meV per Sr atom), fcc Th and orthorhombic S₈.", "Our list of phases has no other structure of this formula, so none was compared.", "Thorium has no stable isotope, so this crystal is radioactive.", "The gap in r²SCAN+rVV10 is typically 20 to 30% too narrow, by our tests."], "structure": {"cell": {"a": 7.37, "b": 12.213, "c": 4.275}, "sites": [["Sr", "4g", 0.0821, 0.3162, 0], ["Th", "2b", 0, 0, 0.5], ["S", "4g", 0.2378, 0.046, 0], ["S", "4h", 0.1383, 0.7918, 0.5]], "relaxed_in": "r²SCAN+rVV10", "before_relaxation": {"source": "a calculated one from the Alexandria database", "space_group": "Pbam", "cell": {"a": 7.407, "b": 12.382, "c": 4.292}, "sites": [["Sr", "4g", 0.0815, 0.3165, 0], ["Th", "2b", 0, 0, 0.5], ["S", "4g", 0.2366, 0.0448, 0], ["S", "4h", 0.1372, 0.7934, 0.5]]}}, "values": {"formation_energy_eV_per_atom": -2.396, "energy_above_hull_meV_per_atom": 37, "cohesive_energy_eV_per_atom": 5.62, "band_gap_eV": 2.94, "gap_is_direct": false, "least_direct_gap_eV": 3.02, "density_g_per_cm3": 4.62, "volume_Å3_per_atom": 27.48, "magnetic_order": "none", "formation_energy_with_spin_orbit_eV_per_atom": -2.396, "band_gap_with_spin_orbit_eV": 2.86, "least_direct_gap_with_spin_orbit_eV": 2.97, "dimensions_of_bonding": 3, "is_polar": false, "nearest_neighbours_Å": {"Th–S": 2.74, "Sr–S": 2.98}, "neighbours": {"Sr": "7 S (6 at 2.98 to 3.10 and 1 at 3.49 Å)", "Th": "6 S (2 at 2.74 and 4 at 2.82 Å) [ThS₆ octahedron, angles 81 to 99°]", "S1": "2 Th at 2.82 Å and 3 Sr (1 at 3.05, 1 at 3.10 and 1 at 3.49 Å)", "S2": "1 Th at 2.74 Å and 4 Sr (2 at 2.98 and 2 at 2.99 Å)"}, "lowest_mixture_of_other_formulas": [{"formula": "SrTh2S5", "space_group": "P2_1/c", "share_of_atoms": 0.571, "formation_energy_eV_per_atom": -2.39, "structure_is_by_analogy": true}, {"formula": "SrS", "space_group": "Fm-3m", "share_of_atoms": 0.429, "formation_energy_eV_per_atom": -2.489, "structure_is_from": "the Materials Project"}], "energy_above_that_mixture_meV_per_atom": 37}, "notes_on_the_results": {"notes": ["Through its 7 S, Sr shares faces with 2 Sr, edges with 3 Sr and 4 Th, and corners with 6 Sr and 2 Th. Through its 6 S, Th shares edges with 8 Sr and 2 Th, and corners with 4 Sr.", "No moments survive from a start with parallel spins.", "The band gap is indirect, from the zone-boundary point k = (0, 0, 0.5) to Γ. The least direct gap lies at Γ. Here k is in the reciprocal axes of the conventional cell."], "on_the_method": {"known_error": "On compounds with a large volume per atom in our tests, it missed measured formation enthalpies by 0.06 eV per atom and volumes by 1.7% on average. Its competing phases and elements may have used any of our builds. Put on one zero, their energies agreed within 0.13 meV per atom in nine of ten, but about one magnetic run in fifty ended in another state."}}, "run_times": {"relaxation_and_ground_state": ["The learned potential PET-MAD, first guess at the structure, which DFT may not use (14 atoms): 10 s on 4 vCPUs (Intel Xeon).", "Our DFT code, r²SCAN+rVV10 single point, 2 runs (14 atoms): 11 s (16 k-points) and 23 s (30 k-points, spin-polarised) on 4 vCPUs (Intel Xeon).", "Our DFT code, r²SCAN+rVV10 single point (14 atoms, 135 k-points): 10 s on 16 vCPUs (Intel Xeon).", "Our DFT code, r²SCAN+rVV10 relaxation (14 atoms, 30 k-points, 5 steps): 9 s on 16 vCPUs (Intel Xeon).", "Our DFT code, r²SCAN+rVV10 single point with band energies, 3 runs (14 atoms, 30 k-points): from 6 s (bands at 67 k-points) to 15 s (bands at 23 k-points) on 16 vCPUs, summing to 27 s.", "Our DFT code, r²SCAN+rVV10 single point with band energies (14 atoms, 30 k-points, bands at 5 k-points): 16 s on 4 vCPUs (Intel Xeon).", "Our DFT code, r²SCAN+rVV10+SOC single point with band energies (14 atoms, 16 k-points, bands at 14 k-points): 12 s on 16 vCPUs (Intel Xeon).", "Together these used 19 vCPU-minutes."]}}